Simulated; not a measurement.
{"formula": "SrYCuSe3", "space_group": "Cmcm", "property": "elastic stiffness", "method": {"name": "r²SCAN, from the stresses under strains of about 1% with the atoms relaxed, at 0 K", "program": "dft", "known_error": "In our tests of r²SCAN on semiconductors and insulators without moments, the bulk modulus was typically 6% from the measured one (167 crystals), and the shear modulus 4%, mostly too high (57)."}, "notes": ["The constants are the independent ones, in Voigt's notation, with x along a and y in the plane of a and b.", "The remaining notes are on the crystal's structure and ground state.", "r²SCAN puts Cu's and Ag's filled d levels too high, so such a compound's gap is typically 0.6 to 1.1 eV too narrow, and can close."], "caution": "Some of these results are doubtful; see the notes after them.", "structure": {"cell": {"a": 4.088, "b": 13.546, "c": 10.622}, "sites": [["Sr", "4c", 0, 0.2487, 0.25], ["Y", "4a", 0, 0, 0], ["Cu", "4c", 0, 0.5284, 0.25], ["Se", "4c", 0, 0.9222, 0.25], ["Se", "8f", 0, 0.3616, 0.5677]], "relaxed_in": "r²SCAN", "starting_structure": "a calculated one, made by putting other elements into a structure from the Materials Project or the Crystallography Open Database and relaxing it with the learned potential PET-OMat"}, "values": {"bulk_modulus_GPa": null, "shear_modulus_GPa": null, "young_modulus_GPa": null, "poisson_ratio": null, "elastically_stable": false, "elastic_constants_GPa": {"C11": 119, "C12": 34.1, "C13": 22.0, "C22": 78.5, "C23": 30.3, "C33": 98.3, "C44": -0.9, "C55": 31.3, "C66": 40.0}, "density_g_per_cm3": 5.39}, "ground_state": {"method": "r²SCAN", "program": "dft", "energy_above_hull_meV_per_atom": 0, "magnetic_order": "none"}, "notes_on_the_results": {"notes": ["The crystal is mechanically unstable, and has no moduli: the strain ε₄ lowers its energy. That strain's stiffness is so near zero that a small error could reverse this."]}, "run_times": {"this_property": ["r²SCAN relaxation in a fixed cell for the elastic constants, 7 runs (12 atoms, 80 k-points): from 12 s (3 steps) to 28 s (4 steps) on 16 vCPUs (AMD EPYC), summing to 2.2 min."]}}